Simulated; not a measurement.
{"formula": "MnB4", "space_group": "Pnnm", "property": "shifts of the vibrations at Γ with pressure", "method": {"name": "harmonic modes at Γ, from force constants by displacements in r²SCAN, in cells with 2% less and more volume, with the shape and atoms relaxed, in the same magnetic order", "program": "The DFT code, with our own scripts for the modes and their slopes", "known_error": "In our only test on a metal, Sb, the slope was nearly twice the measured one, while in 14 insulators without moments, half of 62 measured slopes, all under 10 cm⁻¹ per GPa, were met within 0.4."}, "notes": ["A Grüneisen parameter is −d ln ν/d ln V, and a slope is that times the frequency over the bulk modulus, both at zero pressure and 0 K.", "In our tests on 20 non-magnetic metals in r²SCAN, 1.5 times the k-points along each axis changed the highest line's Grüneisen parameter by 3% or less in 18, and by 10 and 14% in the other two.", "In our tests, two codes' Grüneisen parameters differed by up to 0.15 for lines above 170 cm⁻¹, and mostly by up to 0.4 for those from 90 to 150, and none under 90 was compared.", "The k-points can move a metal's low modes far: in our tests a denser mesh raised one by half in one metal, and made a large imaginary one real in another.", "The remaining notes are on the crystal's structure and ground state.", "r²SCAN can give a metal moments that are too large, or that the real one lacks, and can choose the wrong order."], "caution": "Some of these results are doubtful; see the notes after them.", "values": {"highest_mode_slope_cm-1_per_GPa": 3.7, "highest_mode_gruneisen_parameter": 1.04, "least_gruneisen_parameter_of_modes_from_50_cm-1": 0.61, "modes": [{"frequency_cm-1": 276, "symmetry": "Ag", "allowed_in": "Raman", "gruneisen_parameter": 3.75, "slope_cm-1_per_GPa": 3.8, "kinetic_energy_and_motion": "B 100%"}, {"frequency_cm-1": 305, "symmetry": "Au", "allowed_in": "neither Raman nor infrared", "gruneisen_parameter": 1.41, "slope_cm-1_per_GPa": 1.6, "kinetic_energy_and_motion": "Mn 99%"}, {"frequency_cm-1": 329, "symmetry": "B2u", "allowed_in": "infrared", "gruneisen_parameter": 1.21, "slope_cm-1_per_GPa": 1.5, "kinetic_energy_and_motion": "Mn 92%"}, {"frequency_cm-1": 382, "symmetry": "B3u", "allowed_in": "infrared", "gruneisen_parameter": 1.43, "slope_cm-1_per_GPa": 2.0, "kinetic_energy_and_motion": "Mn 79%, B 21%"}, {"frequency_cm-1": 430, "symmetry": "B3u", "allowed_in": "infrared", "gruneisen_parameter": 1.47, "slope_cm-1_per_GPa": 2.3, "kinetic_energy_and_motion": "Mn 56%, B 44%"}, {"frequency_cm-1": 431, "symmetry": "B3g", "allowed_in": "Raman", "gruneisen_parameter": 1.11, "slope_cm-1_per_GPa": 1.8, "kinetic_energy_and_motion": "B 100%"}, {"frequency_cm-1": 436, "symmetry": "B1u", "allowed_in": "infrared", "gruneisen_parameter": 1.69, "slope_cm-1_per_GPa": 2.7, "kinetic_energy_and_motion": "B 56%, Mn 44%"}, {"frequency_cm-1": 446, "symmetry": "B2g", "allowed_in": "Raman", "gruneisen_parameter": 0.97, "slope_cm-1_per_GPa": 1.6, "kinetic_energy_and_motion": "B 100%"}, {"frequency_cm-1": 458, "symmetry": "Au", "allowed_in": "neither Raman nor infrared", "gruneisen_parameter": 0.61, "slope_cm-1_per_GPa": 1.0, "kinetic_energy_and_motion": "B 100%"}, {"frequency_cm-1": 464, "symmetry": "B2u", "allowed_in": "infrared", "gruneisen_parameter": 0.83, "slope_cm-1_per_GPa": 1.4, "kinetic_energy_and_motion": "B 72%, Mn 28%"}, {"frequency_cm-1": 537, "symmetry": "B1g", "allowed_in": "Raman", "gruneisen_parameter": 1.47, "slope_cm-1_per_GPa": 2.9, "kinetic_energy_and_motion": "B 100%"}, {"frequency_cm-1": 567, "symmetry": "B2u", "allowed_in": "infrared", "gruneisen_parameter": 1.21, "slope_cm-1_per_GPa": 2.5, "kinetic_energy_and_motion": "B 87%"}, {"frequency_cm-1": 573, "symmetry": "B3u", "allowed_in": "infrared", "gruneisen_parameter": 1.76, "slope_cm-1_per_GPa": 3.7, "kinetic_energy_and_motion": "B 98%; stretches B–B"}, {"frequency_cm-1": 580, "symmetry": "Ag", "allowed_in": "Raman", "gruneisen_parameter": 1.37, "slope_cm-1_per_GPa": 2.9, "kinetic_energy_and_motion": "B 100%"}, {"frequency_cm-1": 672, "symmetry": "B1u", "allowed_in": "infrared", "gruneisen_parameter": 1.49, "slope_cm-1_per_GPa": 3.7, "kinetic_energy_and_motion": "B 100%; stretches B–B"}, {"frequency_cm-1": 682, "symmetry": "Au", "allowed_in": "neither Raman nor infrared", "gruneisen_parameter": 1.61, "slope_cm-1_per_GPa": 4.0, "kinetic_energy_and_motion": "B 99%; stretches B–B"}, {"frequency_cm-1": 690, "symmetry": "B2u", "allowed_in": "infrared", "gruneisen_parameter": 1.61, "slope_cm-1_per_GPa": 4.1, "kinetic_energy_and_motion": "B 89%; stretches B–B"}, {"frequency_cm-1": 693, "symmetry": "Ag", "allowed_in": "Raman", "gruneisen_parameter": 1.48, "slope_cm-1_per_GPa": 3.8, "kinetic_energy_and_motion": "B 100%; stretches B–B"}, {"frequency_cm-1": 699, "symmetry": "B2g", "allowed_in": "Raman", "gruneisen_parameter": 1.46, "slope_cm-1_per_GPa": 3.8, "kinetic_energy_and_motion": "B 100%; stretches B–B"}, {"frequency_cm-1": 737, "symmetry": "B1g", "allowed_in": "Raman", "gruneisen_parameter": 0.88, "slope_cm-1_per_GPa": 2.4, "kinetic_energy_and_motion": "B 100%"}, {"frequency_cm-1": 740, "symmetry": "B1g", "allowed_in": "Raman", "gruneisen_parameter": 1.23, "slope_cm-1_per_GPa": 3.4, "kinetic_energy_and_motion": "B 100%; stretches B–B"}, {"frequency_cm-1": 742, "symmetry": "B3g", "allowed_in": "Raman", "gruneisen_parameter": 1.37, "slope_cm-1_per_GPa": 3.7, "kinetic_energy_and_motion": "B 100%; stretches B–B"}, {"frequency_cm-1": 744, "symmetry": "B3u", "allowed_in": "infrared", "gruneisen_parameter": 1.01, "slope_cm-1_per_GPa": 2.8, "kinetic_energy_and_motion": "B 94%"}, {"frequency_cm-1": 890, "symmetry": "B3u", "allowed_in": "infrared", "gruneisen_parameter": 0.98, "slope_cm-1_per_GPa": 3.2, "kinetic_energy_and_motion": "B 99%; stretches B–B"}, {"frequency_cm-1": 908, "symmetry": "B2u", "allowed_in": "infrared", "gruneisen_parameter": 1.07, "slope_cm-1_per_GPa": 3.6, "kinetic_energy_and_motion": "B 100%; stretches B–B"}, {"frequency_cm-1": 939, "symmetry": "B1g", "allowed_in": "Raman", "gruneisen_parameter": 0.95, "slope_cm-1_per_GPa": 3.3, "kinetic_energy_and_motion": "B 100%; stretches B–B"}, {"frequency_cm-1": 971, "symmetry": "Ag", "allowed_in": "Raman", "gruneisen_parameter": 1.04, "slope_cm-1_per_GPa": 3.7, "kinetic_energy_and_motion": "B 100%; stretches B–B"}], "bulk_modulus_GPa": 273, "percent_change_of_axes_for_1_percent_of_volume": {"a": 0.38, "b": 0.22, "c": 0.39}}, "measured": ["Measured on MnB4 (monoclinic, Peierls-distorted, P21/c): bulk modulus 254 GPa (synchrotron powder X-ray diffraction in diamond anvil cell)."], "structure": {"cell": {"a": 4.594, "b": 5.336, "c": 2.938}, "sites": [["Mn", "2a", 0, 0, 0], ["B", "4g", 0.1666, 0.3691, 0], ["B", "4g", 0.2345, 0.6835, 0]], "relaxed_in": "r²SCAN", "starting_structure": "a calculated one from the Materials Project"}, "ground_state": {"method": "r²SCAN", "program": "dft", "energy_above_hull_meV_per_atom": 0, "magnetic_order": "antiferromagnetic"}, "notes_on_the_results": {"notes": ["If it's really a metal, free electrons largely hide the infrared lines.", "A separate calculation of its harmonic spectrum, by frozen waves, found no imaginary mode at its own wavevectors."]}, "run_times": {"this_property": ["r²SCAN relaxation in a fixed cell, 6 runs (10 atoms, 1,232 k-points, spin-polarised): from 20 s (3 steps) to 27 s (4 steps) on 16 vCPUs (AMD EPYC), summing to 2.4 min.", "r²SCAN finite-difference Γ-point phonons with their ground state, 3 runs (10 atoms, 1,232 k-points, spin-polarised): 8.7 to 9.9 min each on 16 vCPUs (AMD EPYC), summing to 28 min.", "Together these used 8.0 vCPU-hours."]}}